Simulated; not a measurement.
{"formula": "Ba4LaRu3O12", "space_group": "C2/m", "property": "orbital make-up of the electronic states", "method": {"name": "r²SCAN, with Löwdin's projections of the states", "program": "our DFT code", "known_error": "In our tests on 61 crystals, our DFT code and VASP agreed within 0.05 eV on a centre and 1 point on a share nine times in ten, but another choice of orbitals often changes a share by 10 to 60% of itself, and typically moves a centre by 0.1 eV, or by 0.3 for an early metal's d and 0.7 for a metal's p."}, "notes": ["Our DFT code projects the states on free atoms' orbitals, made orthogonal by Löwdin's method, and our own script averages over energy, so counts and shares are approximate.", "A shell's centre is the mean energy of the middle 80% of its filled states, over all its element's atoms, and its marks are the means around their 10% and 90% points. Its count includes its share of the bonds, so a formally empty shell has one too.", "What a shell has below the lowest energy that is counted, as in the 2s bands of N, O and F, is left out, so its count can be short.", "Energies are from the valence-band top, and states are counted down to −12 eV, or −17 for Ba 5p. A shell may have gaps between its marks, so its centre is a mean and needn't be a level. Weight in a distant band can pull a mark far out, and the centre too.", "The shares of the highest filled and the lowest empty state are means over any states that are degenerate with them. Those within 0.3 eV can differ, since a flatter band nearby can outweigh that state.", "The rest of the states lies in shells that aren't named, such as most elements' outer s, or in no orbital, as between the atoms. Most metals' empty p shells aren't projected on, so their neighbours' counts and shares take in part of that weight.", "The empty d shell of Ba is projected on for the shares, and not for the counts.", "The d shells of Ba and La are wide enough to take in part of the neighbours' states, so their weight in the filled states can be too high.", "The f shell of La is empty in the free atom, so its count is mixed in from other states, and its weight in the filled states depends much on the projection.", "These states are calculated without spin–orbit coupling, which would split Ba 5p.", "The remaining notes are on the crystal's structure and ground state.", "r²SCAN can choose the wrong magnetic order, or give one to a crystal that really has none."], "caution": "The crystal's structure or ground state is in some doubt; see the notes after the results.", "values": {"filled_shells": {"Ba 5p": {"electrons_per_atom": 5.9, "centre_eV": -12.45, "lower_mark_eV": -12.7, "upper_mark_eV": -11.8}, "La 5d": {"electrons_per_atom": 1.3, "centre_eV": -3.91, "lower_mark_eV": -6.2, "upper_mark_eV": -1.7}, "La 4f": {"electrons_per_atom": 0.3, "centre_eV": -2.96, "lower_mark_eV": -5.1, "upper_mark_eV": -1.2}, "Ru 4d": {"electrons_per_atom": 5.8, "centre_eV": -4.29, "lower_mark_eV": -6.6, "upper_mark_eV": -0.5}, "O 2p": {"electrons_per_atom": 4.9, "centre_eV": -3.63, "lower_mark_eV": -6.0, "upper_mark_eV": -1.8}}, "shares_within_0.3_eV_of_the_valence_band_top_percent": {"Ru 4d": 64, "O 2p": 31, "Ba 5d": 2, "the rest": 2}, "shares_within_0.3_eV_of_the_conduction_band_bottom_percent": {"Ru 4d": 65, "O 2p": 26, "Ba 5d": 3, "La 5d": 2, "La 4f": 1, "the rest": 2}, "shares_of_the_highest_filled_state_percent": {"Ru 4d": 65, "O 2p": 31, "Ba 5d": 2, "the rest": 2}, "shares_of_the_lowest_empty_state_percent": {"Ru 4d": 63, "O 2p": 24, "La 5d": 7, "Ba 5d": 5, "the rest": 2}}, "structure": {"cell": {"a": 10.269, "b": 5.965, "c": 10.655, "beta": 111.03}, "sites": [["Ba", "4i", 0.1314, 0, 0.3952], ["Ba", "4i", 0.2716, 0, 0.837], ["La", "2a", 0, 0, 0], ["Ru", "2d", 0, 0.5, 0.5], ["Ru", "4i", 0.4276, 0, 0.2462], ["O", "4i", 0.2438, 0, 0.1132], ["O", "4i", 0.3773, 0, 0.6069], ["O", "8j", 0.0113, 0.2668, 0.8435], ["O", "8j", 0.1183, 0.2689, 0.6342]], "relaxed_in": "r²SCAN", "starting_structure": "a calculated one from the Materials Project"}, "ground_state": {"method": "r²SCAN", "program": "our DFT code", "energy_above_hull_meV_per_atom": 3, "magnetic_order": "antiferromagnetic"}, "notes_on_the_results": {"notes": ["The highest energy at which Ba 5p holds most of the states is −12.17 eV, and the next band begins 5.20 eV above that.", "The remaining notes are on the crystal's structure and ground state.", "In its magnetic order, a distortion shifts atoms by up to 0.02 Å, which is averaged out in the structure that is given.", "Without a U, the gap in r²SCAN of a compound with moments on an open d shell can be several times too narrow.", "The ground state leaves out spin–orbit coupling, which is strong on Ru, and can change or remove the moments, and with them the order and any gap."]}, "run_times": {"this_property": ["Our DFT code, r²SCAN single point with density of states, 2 runs (40 atoms, 75 k-points, 600-point k-mesh for the density of states, spin-polarised): 16 min each on 16 vCPUs (AMD EPYC).", "Of these, the runs added for the analysis of the shells (methods run: r²SCAN) used 4.3 vCPU-hours.", "Of these, the runs added for the analysis of the band edges (methods run: r²SCAN) used 4.2 vCPU-hours.", "A calculation may also rest on runs that weren't added for it."]}}